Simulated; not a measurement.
{"formula": "SrCrF6", "space_group": "R-3", "property": "relaxed structure and formation energy", "method": {"name": "r²SCAN+U (U = 1 eV on Cr)", "program": "dft", "known_error": "On oxides and halides with a U in our tests, it missed measured formation enthalpies by 0.03 eV per atom and volumes by 1% on average. Its competing phases and elements may have used any of our builds. Put on one zero, their energies agreed within 0.13 meV per atom in nine of ten, but about one magnetic run in fifty ended in another state."}, "notes": ["The hull is built from a list of measured and predicted phases of these elements, in the same method. Most of those were relaxed by a learned potential and then loosely by DFT, which in a few left the potential's cell as it was.", "The energies of the metals with a U, and of O₂, F₂ and Cl₂, each have a shift that is fitted to measured formation enthalpies.", "In our tests on fluorides of Cr and Co, the method favoured the metal's higher valence by about 0.2 eV per metal atom, which bears on the energy above the hull.", "The formation energy is relative to fcc Sr (ferromagnetic in r²SCAN, unlike the real metal; the moments lower that metal by about 8 meV per Sr atom), Cr's fitted energy and F₂'s fitted energy.", "In our tests on five chlorides and bromides, the gap in r²SCAN with a U was up to 1.5 eV too narrow. We have tested no fluoride, whose gap may be several eV too narrow.", "r²SCAN+U can choose the wrong magnetic order, or give one to a crystal that really has none."], "caution": "Some of these results are doubtful; see the notes after them.", "values": {"formation_energy_eV_per_atom": -3.277, "energy_above_hull_meV_per_atom": 31, "band_gap_eV": 1.12, "gap_is_direct": false, "least_direct_gap_eV": 1.26, "density_g_per_cm3": 3.53, "volume_Å3_per_atom": 14.9, "magnetic_order": "ferromagnetic", "kind_of_order_is_decided_in_this_method": false, "net_moment_μB_per_formula_unit": 2.0, "dimensions_of_bonding": 3, "is_polar": false, "nearest_neighbours_Å": {"Cr–F": 1.83, "Sr–F": 2.44}, "neighbours": {"Sr": "6 F at 2.44 Å [SrF₆ octahedron]", "Cr": "6 F at 1.83 Å [CrF₆ octahedron]", "F": "1 Cr at 1.83 Å and 1 Sr at 2.44 Å"}, "shortest_distances_of_other_pairs_Å": {"Sr–Cr": 3.92}, "lowest_mixture_of_other_formulas": [{"formula": "SrCr2F10", "space_group": "C2", "share_of_atoms": 0.812, "formation_energy_eV_per_atom": -3.013, "structure_is_by_analogy": true}, {"formula": "SrF2", "space_group": "Fm-3m", "share_of_atoms": 0.188, "formation_energy_eV_per_atom": -4.254, "structure_is_from": "the Materials Project"}], "energy_above_that_mixture_meV_per_atom": -31}, "measured": ["Measured on SrCrF6 (R-3m): volume 12.52 Å³/atom (diffraction)."], "structure": {"cell": {"a": 5.292, "c": 14.748}, "sites": [["Sr", "3a", 0, 0, 0], ["Cr", "3b", 0, 0, 0.5], ["F", "18f", 0.0227, 0.291, 0.4278]], "relaxed_in": "r²SCAN+U (U = 1 eV on Cr)", "before_relaxation": {"source": "a calculated one from the Open Quantum Materials Database", "space_group": "P-1", "cell": {"a": 4.896, "b": 5.013, "c": 5.427, "alpha": 90.79, "beta": 115.48, "gamma": 118.75}, "sites": [["Sr", "1a", 0, 0, 0], ["Cr", "1g", 0, 0.5, 0.5], ["F", "2i", 0.1849, 0.4998, 0.2713], ["F", "2i", 0.2134, 0.3101, 0.7182], ["F", "2i", 0.3999, 0.8896, 0.7274]]}}, "notes_on_the_results": {"notes": ["DFT reaches this structure both by itself and after a learned potential has taken the relaxation's first steps. No distortion of lower symmetry was looked for, except any that an order of spins or orbitals brings, so the crystal may be unstable against one.", "The lowest orders that were compared lie within 1 meV per magnetic atom of each other, so in this method the crystal would order only below about 10 K, if at all, unless other pairs of spins couple more strongly.", "The crystal's relaxation began in space group P-1 with 8 atoms in the primitive cell, and ended within 0.03 Å of the higher symmetry of space group R-3.", "Through its 6 F, Sr shares corners with 6 Cr. Through its 6 F, Cr shares corners with 6 Sr.", "The crystal lies 31 meV per atom above another structure of this formula, one from the Materials Project in space group C2/m. That structure has a formation energy of −3.308 eV per atom and 12.5 Å³ per atom, and is listed with 8 atoms in its primitive cell. On its own mesh of k-points, that structure's gap is 1.0 eV in r²SCAN+U (a full calculation may find another magnetic order, and a gap that differs by about 1 eV).", "The magnetic order is undecided, since the lowest states are too close to rank with confidence.", "The gap depends on the order: in r²SCAN+U and on the same k-points, another state, with opposed spins and no net moment, has a gap that is 0.09 eV wider.", "Occupations of the d shells' natural orbitals, out of 1 for each spin, with U = 1 eV on Cr: Cr, majority 0.96 × 2, 0.33 × 2, 0.27 and minority 0.28 × 2, 0.19, 0.15 × 2.", "The electrons with a U may settle in several states, and this is the lowest that a search found in this cell.", "The band gap is indirect, from the zone-boundary point k = (0.5, 0, 0.5) to Γ. Both edges of the gap belong to the majority spin. The least direct gap within one spin lies at the zone-boundary point k = (0.5, 0, 0.5). Here k is in the reciprocal axes of the conventional cell."]}, "run_times": {"relaxation_and_ground_state": ["The learned potential PET-OMat, first guess at the structure, which DFT may not use (8 atoms): 13 s on 4 vCPUs (AMD EPYC).", "r²SCAN+U single point, 14 runs: from 7 s (8 atoms, 60 k-points, light settings) to 30 s (8 atoms, 4×4×4 k-mesh, spin-polarised) on 4 vCPUs (AMD EPYC), summing to 3.4 min.", "r²SCAN+U single point, 7 runs (spin-polarised): from 9 s (8 atoms, 210 k-points, light settings) to 27 s (16 atoms, 196 k-points) on 16 vCPUs (AMD EPYC), summing to 92 s.", "r²SCAN+U search for the lowest filling of the orbitals, 3 runs (8 atoms, 3×3×3 k-mesh, spin-polarised, light settings): 10 to 56 s each on 4 vCPUs (AMD EPYC), summing to 96 s.", "r²SCAN+U relaxation, 6 runs (spin-polarised): from 11 s (8 atoms, 80 k-points, 6 steps) to 21 s (8 atoms, 392 k-points, 2 steps) on 16 vCPUs (AMD EPYC), summing to 1.7 min.", "r²SCAN+U single point with band energies, 2 runs (8 atoms, 392 k-points, spin-polarised): 18 s (bands at 44 k-points) and 23 s (bands at 259 k-points) on 16 vCPUs (AMD EPYC).", "Together these used 83 vCPU-minutes."]}}